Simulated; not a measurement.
{"film": "amorphous GeSe₂", "gas": "H₂O", "bond": "Ge–Se", "reaction": "Ge–Se + H₂O → Ge–OH + H–Se", "method": "Plane-wave PAW DFT in VASP 6.6.1, at Γ, in fixed periodic cells with one molecule and no spin. The learned potential PET-MAD, with D3(BJ), proposed paths from each bond's roomiest sides, chose the bonds that DFT repeats, and chose the optimiser's steps. r²SCAN+rVV10 converged every minimum and saddle on its own forces at 400 eV, and relaxed down both sides of each saddle. Vibrations, and the energies that an outcome or a doubt quotes, are also at those settings. The other energies are single points at those structures, at 600 eV and with harder PAW datasets for most non-metals, in r²SCAN+rVV10, r²SCAN, rev-vdW-DF2 and PBE0-D3(BJ), of which the last three may prefer other structures. The top and the products were also tried as a triplet and with opposed spins, in r²SCAN+rVV10.", "cells": "The film is modelled by 6 periodic cells, with no surface, which were chosen from 10 for a low energy and a wide gap. First a learned NEP potential quenched them from the melt at a median of about 0.5 K/ps under 0.3 GPa, and the learned PET-MAD-S 1.6 annealed those. r²SCAN, in an earlier build of our DFT code, then aged each by keeping whichever of over 100 local disturbances lowered it, and r²SCAN+rVV10 relaxed it to zero stress. This record uses 3 of them, with their atoms relaxed again in VASP.", "atoms_in_a_cell": {"Ge": 34, "Se": 68}, "check_against_measurements": "These reactions missed our check against the literature, which is thin, and covers only H₂O and H₂ at Si–O, Ge–O, Si–Si and Si–N. With zero-point energies, r²SCAN+rVV10's lowest energies of reaction were 0.5 to 1.6 eV under four measured enthalpies, in silica, a sodium silicate and amorphous silicon, with one sign right. That mean error of 1.1 eV, or 530% of their size, misses both our first mark of 35% and the looser 0.3 eV that replaced it. Looking afterwards, we found each measured value between our lowest and typical ones, so these quickly made cells' most strained bonds are probably weaker than those that such measurements see. Only two of three measured orders were right, as H₂ came out harder to free from silicon than from its nitride. Two barriers met their mark of 25% on average, which says little: H₂'s release from silicon was 36% too high, and SiO₂'s typical barrier for H₂O matched a value that a model only extrapolates from the growth of cracks.", "known_errors": "In 14 such reactions of small molecules, all four functionals put the top too low against CCSD(T), by 0.16 to 0.23 eV on average (12 to 18%). So their agreement doesn't bound the error, and a rate may be 10³ to 10⁴ times too high at 25 °C, though tunnelling would raise the true one. Their energies of reaction were 0.03 to 0.05 eV off (4 to 8%). At 26 bonds in films, none of them a sulphide or selenide, our second DFT code agreed in r²SCAN+rVV10 to about 0.01 eV (1 to 2%). So did a 2×2×2 mesh, but for In₂O₃ and silicon's Si–Si, where it was 0.05 to 0.08 eV higher (3 to 13%). The search can miss the molecule's lowest pose near a bond, which leaves a barrier too low. The rest is by the learned potential. In a cell twice as wide, tops moved by 0.05 eV on average (3%) and products by 0.08 eV (13%), mostly down. The choice of random bonds leaves a typical value unsure by about 0.2 eV (11% of a top, and 27% of an energy of reaction), and a lowest value depends on these cells' few most strained bonds. In eight cases of silicon's compounds with no metal, a search with twice the effort moved no lowest or median top or energy of reaction by over 0.07 eV (7% of their mean size).", "definitions": "The molecule H–Y splits across one of the film's bonds M–X, to give M–Y and X–H. Here M is Ge, X is Se, and Y is the molecule's O. Energies over the free gas include the strain of making room in a cell of fixed volume, which a surface would spare, and which can outweigh the bonds' own energies in a dense film or for a large molecule. The molecule reacts alone, inside the film. A second molecule, a surface, a charge or a radical can lower the barrier greatly. Other reactions, as where H goes to an atom that isn't bonded to M, weren't searched, and may be easier or end lower. These products too may lie lower once they have moved further apart. The top is the path's highest saddle, and the barrier counts from the lowest minimum found before it, which is usually the intact molecule near the bond or bound to M. Its way through the film to that minimum isn't included, and may be the slower step. The potential also proposed other forms of the molecule and of the products near the path's two ends, and the ways between those and the path weren't followed. The energy of reaction is that of the products' lowest form found. Where the film relaxed lower once the gas was taken away, energies count from that. Rates are for one bond, by harmonic transition-state theory, with no tunnelling or back reaction. Only the molecule, M, X and X's own H vibrate, none more softly than 60 cm⁻¹. A prefactor goes with the barrier as given, and so holds the zero-point term. The rate at 1 bar is the rate once there times the chance that a molecule is there, in equilibrium with an ideal gas, and free energies have each gas at 1 bar. The film needn't last at these temperatures.", "search": "The cells have 393 such bonds. The potential searched 24 at random, and 24 more whose tops or products were their cell's lowest in a quicker look at the rest. At the random ones it found a saddle at 22, products that didn't last at 1 and no path at 1. Those counts aren't DFT's. At each bond with a barrier the potential then tried eight more poses of the intact molecule, and any in which the film had moved far or settled was passed over. DFT relaxed the lowest if it looked likely to add at least 0.08 eV and a tenth to the barrier, beyond any lasting change of the film at the path's start. ", "summary_eV": {"the lowest top over the free gas": {"r²SCAN+rVV10": 0.22, "r²SCAN": 0.41, "rev-vdW-DF2": 0.2, "PBE0-D3(BJ)": 0.4}, "the barrier at the bond with the lowest top": {"r²SCAN+rVV10": 0.68, "r²SCAN": 0.67, "rev-vdW-DF2": 0.56, "PBE0-D3(BJ)": 0.8}, "the lowest energy of reaction": {"r²SCAN+rVV10": -0.27, "r²SCAN": -0.1, "rev-vdW-DF2": -0.16, "PBE0-D3(BJ)": -0.2}, "a typical top over the free gas": {"r²SCAN+rVV10": 0.94, "r²SCAN": 1.14, "rev-vdW-DF2": 0.92, "PBE0-D3(BJ)": 1.05, "note": "It's over 3 bonds. A doubt at one of them: The path's stretches weren't all joined by saddles' own descents, so it may have a further hump."}, "a typical barrier": {"r²SCAN+rVV10": 1.35, "r²SCAN": 1.39, "rev-vdW-DF2": 1.3, "PBE0-D3(BJ)": 1.43, "note": "It's over 3 bonds. A doubt at one of them: The path's stretches weren't all joined by saddles' own descents, so it may have a further hump."}, "a typical energy of reaction": {"r²SCAN+rVV10": 0.38, "r²SCAN": 0.57, "rev-vdW-DF2": 0.41, "PBE0-D3(BJ)": 0.5, "note": "It's over 3 bonds."}}, "methods_agree_on": {"the sign of the lowest energy of reaction": true, "the sign of a typical energy of reaction": true, "the order of the bonds' tops": true, "the order of their energies of reaction": true}, "bonds": [{"cell": 2, "atoms_M_and_X": [31, 38], "chosen_for": "a low top", "outcome": "The path has 2 saddles. The barrier counts from another minimum of the molecule's, which lies 0.12 eV under the path's start. With the rest of the film held, the reacting atoms have no unstable vibration at the top, so their softest stands in for it, and any rate is rougher.", "over_the_free_gas_and_the_bare_film_eV": {"before the top": {"r²SCAN+rVV10": 0.0, "r²SCAN": 0.2, "rev-vdW-DF2": 0.01, "PBE0-D3(BJ)": 0.1}, "top": {"r²SCAN+rVV10": 0.33, "r²SCAN": 0.53, "rev-vdW-DF2": 0.35, "PBE0-D3(BJ)": 0.47}, "products": {"r²SCAN+rVV10": 0.16, "r²SCAN": 0.35, "rev-vdW-DF2": 0.24, "PBE0-D3(BJ)": 0.26}}, "barrier_eV": {"r²SCAN+rVV10": 0.33, "r²SCAN": 0.33, "rev-vdW-DF2": 0.34, "PBE0-D3(BJ)": 0.37}, "r²SCAN+rVV10": {"zero-point_energies_to_add_eV": {"before the top": 0.08, "top": 0.04, "products": -0.02}, "each_step's_start,_saddle_and_end_over_the_path's_start,_at_the_search's_settings,_eV": [[0.0, 0.18, 0.13], [0.13, 0.16, 0.03]], "bare_film": {"M's_neighbours_Å": "Se 2.34, Se 2.36, Se 2.37, Se 2.37", "X's_neighbours_Å": "Ge 2.34, Ge 2.36", "angles_at_X_from_M_degrees": [103], "distances_Å": {"M–X": 2.34}, "Bader_charges": {"M": 1.0, "X": -0.48}, "gap_at_Γ_eV": {"r²SCAN+rVV10": 1.28, "PBE0-D3(BJ)": 2.39}}, "before the top": {"distances_Å": {"M–X": 2.35, "M–Y": 2.84, "Y–H": 0.98, "X–H": 3.68}, "Bader_charges": {"M": 1.04, "X": -0.5, "Y": -1.28, "H": 0.61}, "Y's_neighbours_Å": "H 0.97, H 0.98", "gap_at_Γ_eV": {"r²SCAN+rVV10": 1.24, "PBE0-D3(BJ)": 2.35}}, "top": {"distances_Å": {"M–X": 3.03, "M–Y": 1.92, "Y–H": 1.02, "X–H": 2.15}, "Bader_charges": {"M": 1.27, "X": -0.66, "Y": -1.27, "H": 0.62}, "gap_at_Γ_eV": {"r²SCAN+rVV10": 1.23, "PBE0-D3(BJ)": 2.31}}, "products": {"distances_Å": {"M–X": 3.41, "M–Y": 1.77, "Y–H": 2.44, "X–H": 1.47}, "Bader_charges": {"M": 1.39, "X": -0.18, "Y": -1.24, "H": -0.01}, "Y's_neighbours_Å": "H 0.99, Ge 1.77", "gap_at_Γ_eV": {"r²SCAN+rVV10": 1.24, "PBE0-D3(BJ)": 2.34}}, "atoms_about_M_at_the_top_Å": "Ge(M) 0.00 0.00 0.00; O(Y) -0.70 1.71 -0.55; Se 2.24 -0.06 0.64; Se -1.54 -1.29 1.22; H(H) -0.95 2.16 0.32; Se 0.13 -0.93 -2.19; H -1.44 1.69 -1.25; Se(X) -0.31 1.88 2.36; Ge 1.17 3.62 2.15", "rates": {"25 °C": {"log10_prefactor_per_s": 12.6, "log10_rate_once_there_per_s": 7.1, "log10_rate_at_1_bar_per_s": -1.3, "its_range_over_the_methods": [-4.6, -1.3], "free_energy_of_reaction_eV": 0.57}, "400 °C": {"log10_prefactor_per_s": 11.9, "log10_rate_once_there_per_s": 9.5, "log10_rate_at_1_bar_per_s": 1.8, "its_range_over_the_methods": [0.3, 1.8], "free_energy_of_reaction_eV": 1.13}, "900 °C": {"log10_prefactor_per_s": 11.7, "log10_rate_once_there_per_s": 10.3, "log10_rate_at_1_bar_per_s": 3.0, "its_range_over_the_methods": [2.2, 3.0], "free_energy_of_reaction_eV": 1.82}}}}, {"cell": 2, "atoms_M_and_X": [33, 60], "chosen_for": "being typical", "outcome": "The path has 2 saddles. The barrier counts from another minimum of the molecule's, which lies 0.23 eV under the path's start. The products' lowest form is 0.16 eV under the path's own end.", "over_the_free_gas_and_the_bare_film_eV": {"before the top": {"r²SCAN+rVV10": -0.4, "r²SCAN": -0.24, "rev-vdW-DF2": -0.38, "PBE0-D3(BJ)": -0.38}, "top": {"r²SCAN+rVV10": 1.07, "r²SCAN": 1.28, "rev-vdW-DF2": 1.04, "PBE0-D3(BJ)": 1.19}, "products": {"r²SCAN+rVV10": 0.37, "r²SCAN": 0.57, "rev-vdW-DF2": 0.39, "PBE0-D3(BJ)": 0.48}}, "barrier_eV": {"r²SCAN+rVV10": 1.47, "r²SCAN": 1.52, "rev-vdW-DF2": 1.42, "PBE0-D3(BJ)": 1.57}, "r²SCAN+rVV10": {"zero-point_energies_to_add_eV": {"before the top": 0.04, "top": 0.05, "products": 0.0}, "top's_imaginary_wavenumber_with_the_rest_of_the_film_held_per_cm": 80, "each_step's_start,_saddle_and_end_over_the_path's_start,_at_the_search's_settings,_eV": [[0.0, 1.21, 0.96], [0.96, 0.98, 0.68]], "bare_film": {"M's_neighbours_Å": "Se 2.36, Se 2.37, Se 2.38, Se 2.39", "X's_neighbours_Å": "Ge 2.38, Ge 2.39", "angles_at_X_from_M_degrees": [78], "distances_Å": {"M–X": 2.39}, "Bader_charges": {"M": 0.98, "X": -0.52}, "gap_at_Γ_eV": {"r²SCAN+rVV10": 1.28, "PBE0-D3(BJ)": 2.39}}, "before the top": {"distances_Å": {"M–X": 2.38, "M–Y": 5.79, "Y–H": 0.97, "X–H": 5.97}, "Bader_charges": {"M": 0.98, "X": -0.52, "Y": -1.23, "H": 0.6}, "Y's_neighbours_Å": "H 0.97, H 0.97", "gap_at_Γ_eV": {"r²SCAN+rVV10": 1.31, "PBE0-D3(BJ)": 2.43}}, "top": {"distances_Å": {"M–X": 3.18, "M–Y": 2.06, "Y–H": 1.03, "X–H": 2.04}, "Bader_charges": {"M": 1.16, "X": -0.65, "Y": -1.28, "H": 0.59}, "gap_at_Γ_eV": {"r²SCAN+rVV10": 1.2, "PBE0-D3(BJ)": 2.34}}, "products": {"distances_Å": {"M–X": 3.84, "M–Y": 1.78, "Y–H": 3.62, "X–H": 1.47}, "Bader_charges": {"M": 1.35, "X": -0.18, "Y": -1.24, "H": -0.04}, "Y's_neighbours_Å": "H 0.98, Ge 1.78", "gap_at_Γ_eV": {"r²SCAN+rVV10": 1.2, "PBE0-D3(BJ)": 2.34}}, "atoms_about_M_at_the_top_Å": "Ge(M) 0.00 0.00 0.00; O(Y) 0.99 1.27 -1.29; Se 2.00 -0.70 0.99; Se -1.58 -1.75 -0.13; Se -1.02 1.98 0.82; H(H) 1.19 0.63 -2.07; H 1.85 1.54 -0.87; Se(X) 0.89 -1.25 -2.78; Ge 2.37 -1.80 -1.14; Se -1.07 1.35 -3.84; Se 0.56 4.00 -2.33", "rates": {"25 °C": {"log10_prefactor_per_s": 10.7, "log10_rate_once_there_per_s": -14.2, "log10_rate_at_1_bar_per_s": -14.4, "its_range_over_the_methods": [-17.5, -13.7], "free_energy_of_reaction_eV": 0.8}, "400 °C": {"log10_prefactor_per_s": 10.2, "log10_rate_once_there_per_s": -0.8, "log10_rate_at_1_bar_per_s": -3.8, "its_range_over_the_methods": [-5.4, -3.6], "free_energy_of_reaction_eV": 1.39}, "900 °C": {"log10_prefactor_per_s": 9.9, "log10_rate_once_there_per_s": 3.6, "log10_rate_at_1_bar_per_s": -0.2, "its_range_over_the_methods": [-1.1, 0.0], "free_energy_of_reaction_eV": 2.11}}}}, {"cell": 3, "atoms_M_and_X": [17, 52], "chosen_for": "being typical", "outcome": "The path has 2 saddles. The barrier counts from another minimum of the molecule's, which lies 0.06 eV under the path's start. The products' lowest form is 0.10 eV under the path's own end.", "over_the_free_gas_and_the_bare_film_eV": {"before the top": {"r²SCAN+rVV10": -0.4, "r²SCAN": -0.23, "rev-vdW-DF2": -0.37, "PBE0-D3(BJ)": -0.36}, "top": {"r²SCAN+rVV10": 0.99, "r²SCAN": 1.2, "rev-vdW-DF2": 1.02, "PBE0-D3(BJ)": 1.08}, "products": {"r²SCAN+rVV10": 0.45, "r²SCAN": 0.64, "rev-vdW-DF2": 0.54, "PBE0-D3(BJ)": 0.6}}, "barrier_eV": {"r²SCAN+rVV10": 1.39, "r²SCAN": 1.43, "rev-vdW-DF2": 1.38, "PBE0-D3(BJ)": 1.44}, "r²SCAN+rVV10": {"zero-point_energies_to_add_eV": {"before the top": 0.05, "top": 0.06, "products": -0.02}, "top's_imaginary_wavenumber_with_the_rest_of_the_film_held_per_cm": 90, "each_step's_start,_saddle_and_end_over_the_path's_start,_at_the_search's_settings,_eV": [[0.0, 1.3, 0.85], [0.85, 0.89, 0.85]], "bare_film": {"M's_neighbours_Å": "Se 2.34, Se 2.35, Se 2.40, Se 2.41", "X's_neighbours_Å": "Ge 2.36, Ge 2.40", "angles_at_X_from_M_degrees": [101], "distances_Å": {"M–X": 2.4}, "Bader_charges": {"M": 0.99, "X": -0.55}, "gap_at_Γ_eV": {"r²SCAN+rVV10": 1.04, "PBE0-D3(BJ)": 2.25}}, "before the top": {"distances_Å": {"M–X": 2.4, "M–Y": 6.85, "Y–H": 0.97, "X–H": 6.43}, "Bader_charges": {"M": 0.99, "X": -0.55, "Y": -1.23, "H": 0.59}, "Y's_neighbours_Å": "H 0.97, H 0.97", "gap_at_Γ_eV": {"r²SCAN+rVV10": 1.07, "PBE0-D3(BJ)": 2.28}}, "top": {"distances_Å": {"M–X": 3.19, "M–Y": 2.11, "Y–H": 0.99, "X–H": 2.3}, "Bader_charges": {"M": 1.15, "X": -0.67, "Y": -1.28, "H": 0.63}, "gap_at_Γ_eV": {"r²SCAN+rVV10": 0.94, "PBE0-D3(BJ)": 2.19}}, "products": {"distances_Å": {"M–X": 4.22, "M–Y": 1.79, "Y–H": 3.57, "X–H": 1.48}, "Bader_charges": {"M": 1.36, "X": -0.19, "Y": -1.27, "H": -0.03}, "Y's_neighbours_Å": "H 0.98, Ge 1.79", "gap_at_Γ_eV": {"r²SCAN+rVV10": 0.96, "PBE0-D3(BJ)": 2.18}}, "atoms_about_M_at_the_top_Å": "Ge(M) 0.00 0.00 0.00; O(Y) -0.16 -1.48 -1.49; Se -2.11 0.79 0.47; Se 0.80 1.40 -1.72; Se 1.42 -0.03 1.92; H(H) -0.68 -2.25 -1.13; H -0.54 -1.11 -2.31; Se(X) -0.69 -2.92 1.07; Se 2.33 -2.68 -0.52; Ge -2.76 -2.81 2.04; Se -2.09 -4.70 -1.54", "rates": {"25 °C": {"log10_prefactor_per_s": 11.1, "log10_rate_once_there_per_s": -12.3, "log10_rate_at_1_bar_per_s": -12.7, "its_range_over_the_methods": [-16.0, -12.7], "free_energy_of_reaction_eV": 0.86}, "400 °C": {"log10_prefactor_per_s": 10.9, "log10_rate_once_there_per_s": 0.5, "log10_rate_at_1_bar_per_s": -2.8, "its_range_over_the_methods": [-4.3, -2.8], "free_energy_of_reaction_eV": 1.42}, "900 °C": {"log10_prefactor_per_s": 10.8, "log10_rate_once_there_per_s": 4.8, "log10_rate_at_1_bar_per_s": 0.7, "its_range_over_the_methods": [-0.1, 0.7], "free_energy_of_reaction_eV": 2.11}}}}, {"cell": 3, "atoms_M_and_X": [18, 79], "chosen_for": "being typical", "no_result": "r²SCAN+rVV10 gave no result here. The search hadn't ended after 93 DFT calculations."}, {"cell": 3, "atoms_M_and_X": [22, 63], "chosen_for": "being typical", "outcome": "The path has one saddle. The barrier counts from another minimum of the molecule's, which lies 1.07 eV under the path's start. The products' lowest form is 0.18 eV under the path's own end.", "over_the_free_gas_and_the_bare_film_eV": {"before the top": {"r²SCAN+rVV10": -0.44, "r²SCAN": -0.27, "rev-vdW-DF2": -0.39, "PBE0-D3(BJ)": -0.4}, "top": {"r²SCAN+rVV10": 0.77, "r²SCAN": 0.96, "rev-vdW-DF2": 0.7, "PBE0-D3(BJ)": 0.87}, "products": {"r²SCAN+rVV10": 0.33, "r²SCAN": 0.52, "rev-vdW-DF2": 0.31, "PBE0-D3(BJ)": 0.42}}, "barrier_eV": {"r²SCAN+rVV10": 1.21, "r²SCAN": 1.24, "rev-vdW-DF2": 1.09, "PBE0-D3(BJ)": 1.27}, "r²SCAN+rVV10": {"zero-point_energies_to_add_eV": {"before the top": 0.04, "top": -0.06, "products": -0.02}, "top's_imaginary_wavenumber_with_the_rest_of_the_film_held_per_cm": 587, "bare_film": {"M's_neighbours_Å": "Se 2.36, Se 2.37, Se 2.38, Se 2.39", "X's_neighbours_Å": "Ge 2.36, Ge 2.40", "angles_at_X_from_M_degrees": [95], "distances_Å": {"M–X": 2.36}, "Bader_charges": {"M": 0.97, "X": -0.48}, "gap_at_Γ_eV": {"r²SCAN+rVV10": 1.04, "PBE0-D3(BJ)": 2.25}}, "before the top": {"distances_Å": {"M–X": 2.36, "M–Y": 6.47, "Y–H": 0.97, "X–H": 5.21}, "Bader_charges": {"M": 0.97, "X": -0.48, "Y": -1.25, "H": 0.6}, "Y's_neighbours_Å": "H 0.97, H 0.97", "gap_at_Γ_eV": {"r²SCAN+rVV10": 1.03, "PBE0-D3(BJ)": 2.24}}, "top": {"distances_Å": {"M–X": 3.43, "M–Y": 1.88, "Y–H": 1.22, "X–H": 1.77}, "Bader_charges": {"M": 1.25, "X": -0.57, "Y": -1.21, "H": 0.42}, "gap_at_Γ_eV": {"r²SCAN+rVV10": 1.02, "PBE0-D3(BJ)": 2.21}}, "products": {"distances_Å": {"M–X": 3.63, "M–Y": 1.78, "Y–H": 2.4, "X–H": 1.48}, "Bader_charges": {"M": 1.36, "X": -0.19, "Y": -1.22, "H": -0.02}, "Y's_neighbours_Å": "H 0.98, Ge 1.78", "other_bonds_changed": {"made": {"Ge–Se": 1}}, "gap_at_Γ_eV": {"r²SCAN+rVV10": 1.22, "PBE0-D3(BJ)": 2.44}}, "atoms_about_M_at_the_top_Å": "Ge(M) 0.00 0.00 0.00; O(Y) 1.45 -1.19 -0.12; Se -1.76 -0.86 -1.28; Se 0.44 2.04 -1.10; Se -0.89 -0.08 2.19; H(H) 0.86 -2.22 0.18; H 2.11 -0.96 0.59; Ge -1.67 1.43 -2.03; Se(X) -0.43 -3.35 0.59; Ge -0.30 -4.42 -1.44", "rates": {"25 °C": {"log10_prefactor_per_s": 12.8, "log10_rate_once_there_per_s": -7.6, "log10_rate_at_1_bar_per_s": -7.6, "its_range_over_the_methods": [-10.0, -5.8], "free_energy_of_reaction_eV": 0.72}, "400 °C": {"log10_prefactor_per_s": 11.4, "log10_rate_once_there_per_s": 2.3, "log10_rate_at_1_bar_per_s": -0.3, "its_range_over_the_methods": [-1.7, 0.3], "free_energy_of_reaction_eV": 1.26}, "900 °C": {"log10_prefactor_per_s": 10.9, "log10_rate_once_there_per_s": 5.7, "log10_rate_at_1_bar_per_s": 2.1, "its_range_over_the_methods": [1.3, 2.5], "free_energy_of_reaction_eV": 1.91}}}, "doubts": ["Some of these results are doubtful; see the notes after them."], "notes_on_the_results": {"doubts": ["The path's stretches weren't all joined by saddles' own descents, so it may have a further hump."]}}, {"cell": 3, "atoms_M_and_X": [26, 66], "chosen_for": "a low top", "outcome": "The path has 2 saddles.", "over_the_free_gas_and_the_bare_film_eV": {"before the top": {"r²SCAN+rVV10": -0.46, "r²SCAN": -0.26, "rev-vdW-DF2": -0.36, "PBE0-D3(BJ)": -0.4}, "top": {"r²SCAN+rVV10": 0.22, "r²SCAN": 0.41, "rev-vdW-DF2": 0.2, "PBE0-D3(BJ)": 0.4}, "products": {"r²SCAN+rVV10": -0.11, "r²SCAN": 0.05, "rev-vdW-DF2": -0.05, "PBE0-D3(BJ)": 0.06}}, "barrier_eV": {"r²SCAN+rVV10": 0.68, "r²SCAN": 0.67, "rev-vdW-DF2": 0.56, "PBE0-D3(BJ)": 0.8}, "r²SCAN+rVV10": {"zero-point_energies_to_add_eV": {"before the top": 0.07, "top": 0.07, "products": 0.0}, "top's_imaginary_wavenumber_with_the_rest_of_the_film_held_per_cm": 104, "each_step's_start,_saddle_and_end_over_the_path's_start,_at_the_search's_settings,_eV": [[0.0, 0.66, 0.35], [0.35, 0.4, 0.32]], "bare_film": {"M's_neighbours_Å": "Se 2.32, Se 2.38, Se 2.40, Se 2.41", "X's_neighbours_Å": "Ge 2.37, Ge 2.41", "angles_at_X_from_M_degrees": [108], "distances_Å": {"M–X": 2.41}, "Bader_charges": {"M": 0.99, "X": -0.54}, "gap_at_Γ_eV": {"r²SCAN+rVV10": 1.04, "PBE0-D3(BJ)": 2.25}}, "before the top": {"distances_Å": {"M–X": 2.42, "M–Y": 3.55, "Y–H": 0.97, "X–H": 2.77}, "Bader_charges": {"M": 0.98, "X": -0.56, "Y": -1.25, "H": 0.61}, "Y's_neighbours_Å": "H 0.97, H 0.97", "gap_at_Γ_eV": {"r²SCAN+rVV10": 1.03, "PBE0-D3(BJ)": 2.24}}, "top": {"distances_Å": {"M–X": 3.2, "M–Y": 2.08, "Y–H": 1.0, "X–H": 2.35}, "Bader_charges": {"M": 1.15, "X": -0.66, "Y": -1.25, "H": 0.62}, "gap_at_Γ_eV": {"r²SCAN+rVV10": 1.06, "PBE0-D3(BJ)": 2.27}}, "products": {"distances_Å": {"M–X": 4.32, "M–Y": 1.8, "Y–H": 1.84, "X–H": 1.5}, "Bader_charges": {"M": 1.33, "X": -0.26, "Y": -1.24, "H": 0.07}, "Y's_neighbours_Å": "H 0.98, Ge 1.80", "gap_at_Γ_eV": {"r²SCAN+rVV10": 1.03, "PBE0-D3(BJ)": 2.25}}, "atoms_about_M_at_the_top_Å": "Ge(M) 0.00 0.00 0.00; O(Y) 0.45 -1.65 1.19; Se 0.77 1.55 1.52; Se 1.28 -0.81 -1.83; Se -1.89 0.77 -1.23; H(H) -0.37 -2.20 1.07; H 0.34 -1.32 2.13; Se(X) -2.63 -1.55 0.96; Ge -2.80 -1.75 3.22", "rates": {"25 °C": {"log10_prefactor_per_s": 11.8, "log10_rate_once_there_per_s": 0.3, "log10_rate_at_1_bar_per_s": 0.0, "its_range_over_the_methods": [-2.9, 0.6], "free_energy_of_reaction_eV": 0.32}, "400 °C": {"log10_prefactor_per_s": 11.6, "log10_rate_once_there_per_s": 6.5, "log10_rate_at_1_bar_per_s": 2.8, "its_range_over_the_methods": [1.4, 3.0], "free_energy_of_reaction_eV": 0.9}, "900 °C": {"log10_prefactor_per_s": 11.5, "log10_rate_once_there_per_s": 8.5, "log10_rate_at_1_bar_per_s": 3.8, "its_range_over_the_methods": [3.0, 3.9], "free_energy_of_reaction_eV": 1.62}}}}, {"cell": 3, "atoms_M_and_X": [33, 65], "chosen_for": "low products", "outcome": "The path has one saddle. The barrier counts from another minimum of the molecule's, which lies 0.57 eV under the path's start.", "over_the_free_gas_and_the_bare_film_eV": {"before the top": {"r²SCAN+rVV10": -0.41, "r²SCAN": -0.22, "rev-vdW-DF2": -0.35, "PBE0-D3(BJ)": -0.35}, "top": {"r²SCAN+rVV10": 0.78, "r²SCAN": 0.97, "rev-vdW-DF2": 0.66, "PBE0-D3(BJ)": 1.0}, "products": {"r²SCAN+rVV10": -0.27, "r²SCAN": -0.1, "rev-vdW-DF2": -0.16, "PBE0-D3(BJ)": -0.2}}, "barrier_eV": {"r²SCAN+rVV10": 1.19, "r²SCAN": 1.19, "rev-vdW-DF2": 1.01, "PBE0-D3(BJ)": 1.36}, "r²SCAN+rVV10": {"zero-point_energies_to_add_eV": {"before the top": 0.05, "top": 0.04, "products": -0.01}, "top's_imaginary_wavenumber_with_the_rest_of_the_film_held_per_cm": 84, "bare_film": {"M's_neighbours_Å": "Se 2.35, Se 2.39, Se 2.40, Se 2.44", "X's_neighbours_Å": "Se 2.31, Ge 2.40", "angles_at_X_from_M_degrees": [108], "distances_Å": {"M–X": 2.4}, "Bader_charges": {"M": 0.94, "X": -0.17}, "gap_at_Γ_eV": {"r²SCAN+rVV10": 1.04, "PBE0-D3(BJ)": 2.25}}, "before the top": {"distances_Å": {"M–X": 2.41, "M–Y": 5.82, "Y–H": 0.97, "X–H": 5.97}, "Bader_charges": {"M": 0.94, "X": -0.17, "Y": -1.28, "H": 0.61}, "Y's_neighbours_Å": "H 0.97, H 0.98", "gap_at_Γ_eV": {"r²SCAN+rVV10": 1.03, "PBE0-D3(BJ)": 2.24}}, "top": {"distances_Å": {"M–X": 3.25, "M–Y": 2.02, "Y–H": 1.02, "X–H": 2.1}, "Bader_charges": {"M": 1.15, "X": -0.31, "Y": -1.26, "H": 0.61}, "gap_at_Γ_eV": {"r²SCAN+rVV10": 0.83, "PBE0-D3(BJ)": 2.0}}, "products": {"distances_Å": {"M–X": 4.94, "M–Y": 1.78, "Y–H": 2.09, "X–H": 1.49}, "Bader_charges": {"M": 1.36, "X": 0.07, "Y": -1.24, "H": 0.0}, "Y's_neighbours_Å": "H 0.98, Ge 1.78", "gap_at_Γ_eV": {"r²SCAN+rVV10": 1.05, "PBE0-D3(BJ)": 2.26}}, "atoms_about_M_at_the_top_Å": "Ge(M) 0.00 0.00 0.00; O(Y) -1.62 -1.11 0.49; Se 0.50 2.32 -0.12; Se 0.86 -1.34 -1.77; H(H) -2.31 -0.38 0.65; Se 1.34 -1.08 1.73; H -2.00 -1.63 -0.28; Se(X) -2.78 1.65 0.40; Se -3.82 1.80 -1.65", "rates": {"25 °C": {"log10_prefactor_per_s": 12.1, "log10_rate_once_there_per_s": -8.1, "log10_rate_at_1_bar_per_s": -8.9, "its_range_over_the_methods": [-12.5, -6.8], "free_energy_of_reaction_eV": 0.13}, "400 °C": {"log10_prefactor_per_s": 11.6, "log10_rate_once_there_per_s": 2.6, "log10_rate_at_1_bar_per_s": -1.3, "its_range_over_the_methods": [-3.0, -0.4], "free_energy_of_reaction_eV": 0.69}, "900 °C": {"log10_prefactor_per_s": 11.4, "log10_rate_once_there_per_s": 6.2, "log10_rate_at_1_bar_per_s": 1.4, "its_range_over_the_methods": [0.4, 1.9], "free_energy_of_reaction_eV": 1.37}}}, "doubts": ["Some of these results are doubtful; see the notes after them."], "notes_on_the_results": {"doubts": ["The path's stretches weren't all joined by saddles' own descents, so it may have a further hump."]}}], "run_times": ["r²SCAN+rVV10 relaxation of the film alone, in VASP, 3 runs (102 atoms): 829 to 2,407 s each on 16 vCPUs (Intel Xeon).", "a search for the reaction's paths with the learned potential PET-MAD and D3(BJ), 3 runs (105 atoms): 6,378 to 10,406 s each on 8 vCPUs (AMD EPYC).", "r²SCAN+rVV10 search for the saddle and its two sides, in VASP, with the learned potential PET-MAD choosing the steps, 7 runs (105 atoms): 7,819 to 28,952 s each on 16 vCPUs (AMD EPYC, Intel Xeon).", "r²SCAN+rVV10 relaxation of the products, in VASP, with the learned potential PET-MAD choosing the steps, 7 runs (105 atoms): 738 to 1,535 s each on 16 vCPUs (AMD EPYC, Intel Xeon).", "r²SCAN+rVV10 relaxation of the film once the gas is taken out, in VASP, with the learned potential PET-MAD choosing the steps, 6 runs (102 atoms): 995 to 4,157 s each on 16 vCPUs (AMD EPYC, Intel Xeon).", "a search for the molecule's other poses with the learned potential PET-MAD and D3(BJ), 6 runs (105 atoms): 65 to 85 s each on 4 vCPUs (AMD EPYC).", "single points in r²SCAN+rVV10, then rev-vdW-DF2, then r²SCAN, then PBE0-D3(BJ), in VASP, 21 runs (3 to 105 atoms): 158 to 11,606 s each on 16 vCPUs (AMD EPYC, Intel Xeon).", "r²SCAN+rVV10 vibrations of the reacting atoms, by finite differences, in VASP, 24 runs (102 to 105 atoms): 1,917 to 10,460 s each on 16 vCPUs (AMD EPYC, Intel Xeon).", "r²SCAN+rVV10 single points with no spin, opposed spins and as a triplet, in VASP, 12 runs (105 atoms): 1,565 to 4,747 s each on 16 vCPUs (AMD EPYC, Intel Xeon).", "r²SCAN+rVV10 relaxation of the intact molecule, in VASP, with the learned potential PET-MAD choosing the steps (105 atoms): 893 s on 16 vCPUs (AMD EPYC).", "r²SCAN+rVV10 relaxation and vibrations of the free gas, in VASP (3 atoms): 507 s on 16 vCPUs (Intel Xeon)."]}